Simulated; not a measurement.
{"formula": "CrNi6In", "space_group": "P4/mmm", "property": "Bader charges", "method": {"name": "r²SCAN, with Bader's analysis of the density", "program": "our DFT code", "known_error": "In our tests on over 100 crystals, our DFT code's and VASP's mean charges of an element differed by 0.01 e in the median, and by about 0.3 e at most, in perchlorates, where our DFT code's match a calculation with all the electrons."}, "notes": ["A Bader charge is not an oxidation state: in a salt it's usually smaller, and in an alloy it also counts how the atoms share the space.", "Our own script averages the atoms' charges, and gives any maximum of the density on a bond between two like atoms of a non-metal or metalloid to those atoms.", "Electrons between the atoms, as in an electride, count as an atom's unless the density has a maximum there.", "The remaining notes are on the crystal's structure and ground state.", "r²SCAN puts the magnetic metals Cr, Fe and Co too low in energy beside many of their compounds, so one that has been made can seem unstable, most of all where that element is among its competing phases.", "r²SCAN can give a metal moments that are too large, or that the real one lacks, and can choose the wrong order."], "caution": "The crystal's structure or ground state is in some doubt; see the notes after the results.", "structure": {"cell": {"a": 3.611, "c": 7.206}, "sites": [["Cr", "1a", 0, 0, 0], ["Ni", "1c", 0.5, 0.5, 0], ["Ni", "1d", 0.5, 0.5, 0.5], ["Ni", "4i", 0, 0.5, 0.2339], ["In", "1b", 0, 0, 0.5]], "relaxed_in": "r²SCAN", "starting_structure": "a calculated one, made by putting other elements into a structure from the Materials Project or the Crystallography Open Database and relaxing it with the learned potential PET-OMat"}, "values": {"mean_charges_e": {"Cr": 0.86, "Ni": -0.23, "In": 0.52}, "mean_basin_volumes_Å3": {"Cr": 9.7, "Ni": 11.7, "In": 14.0}}, "ground_state": {"method": "r²SCAN", "program": "our DFT code", "energy_above_hull_meV_per_atom": 48, "magnetic_order": "ferrimagnetic", "kind_of_order_is_decided_in_this_method": false}, "notes_on_the_results": {"notes": ["The remaining notes are on the crystal's structure and ground state.", "The magnetic order is undecided, since the lowest states are too close to rank with confidence."]}, "run_times": {"this_property": ["Our DFT code, r²SCAN single point with Bader charges (8 atoms, 1,024 k-points, spin-polarised): 1.9 min on 4 vCPUs (AMD EPYC)."]}}